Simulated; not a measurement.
{"material": "amorphous La₂Si₂O₇ on InP", "family": "amorphous insulators on silicon, germanium and other cubic channels", "design": {"channel": "InP", "host": "La", "guest": "Si", "share": 0.5, "nitrogen": 0}, "what": "one cell of amorphous La₂Si₂O₇", "formula": "La18O63Si18", "method": "Quenched from the melt with the learned potential PET-MAD, which also gave the vibrations, and relaxed with its cell in r²SCAN (our DFT code). The gap with vibrations is from one snapshot, so its difference from the gap at rest is noisy. A gap is at Γ. It passes over one filled level for every 20 anions, and up to as many empty ones that are spread over fewer than ten atoms. The optical permittivity is from r²SCAN in VASP.", "check_against_measurements": {"summary": "This method failed its check, against internal photoemission from one group on 12 channels and photoemission from seven groups on silicon. Between channels, a change in the insulator's conduction edge over the channel's valence edge was 0.68 eV off (root mean square), where 0.5 was allowed and predicting no change gives 0.70. A change of insulator was 0.69 eV off for electrons, against 0.64, and 0.87 for holes, against 0.92. Without silica, both were about twice as far off as predicting no change. Against internal photoemission, the conduction edges of insulators other than silica lay 0.5 eV too low on silicon, on average, and 0.5 eV too high on germanium. Barriers for holes were 0.7 eV too high on average, and Al₂O₃'s and HfO₂'s on silicon 0.9 to 2.3 eV too high. Nine of the alloy channels weren't compared, SiGe among them. The channel's gap, which the barrier for electrons subtracts, is unchecked, as are the density, the permittivity and the bonds.", "properties": {}}, "caveats": ["By our own rule, a cell is partly crystallised if its cations' strongest Bragg peak is over half a perfect crystal's. Glassy ones have 0.15 to 0.4 of it, and some lie between.", "The hybrid's gaps of these glasses can miss those of real films by about 2 eV either way. Silica's is 9.9 eV against a measured 8.9 (Afanas'ev and Stesmans, 2000)."], "quench_ps": 14.4, "partly_crystallised": false, "density_g_cm3": 4.508, "optical_permittivity_zz": 3.163, "gap_ev": {"r2scan": 4.47, "hse06": 5.564, "dielectric_dependent_pbe0": 6.93, "dielectric_dependent_pbe0_with_vibrations": 6.592}, "cations": {"La": {"anions_around": 7.111, "median_bond_angstrom": 2.497}, "Si": {"anions_around": 4.0, "median_bond_angstrom": 1.63}}, "largest_force_left_ev_angstrom": 0.035, "structure_from_learned_potential": {"lattice_angstrom": [[11.376, 0.0, 0.0], [0.0, 11.376, 0.0], [0.0, 0.0, 11.376]], "sites_fractional": [["O", 0.7782, 0.6702, 0.2765], ["Si", 0.9172, 0.9564, 0.8479], ["O", 0.1546, 0.3239, 0.729], ["O", 0.8153, 0.3438, 0.193], ["Si", 0.3551, 0.4971, 0.6082], ["Si", 0.2482, 0.6784, 0.7667], ["O", 0.2507, 0.5648, 0.6785], ["Si", 0.085, 0.5698, 0.4432], ["O", 0.9101, 0.3701, 0.7641], ["O", 0.5946, 0.3179, 0.2144], ["La", 0.6761, 0.116, 0.2654], ["O", 0.0864, 0.2576, 0.5176], ["O", 0.2962, 0.0865, 0.5834], ["O", 0.115, 0.0245, 0.074], ["O", 0.9875, 0.7616, 0.6381], ["La", 0.1567, 0.428, 0.1509], ["La", 0.3215, 0.7251, 0.3696], ["La", 0.1283, 0.7385, 0.0495], ["O", 0.6944, 0.2093, 0.0362], ["La", 0.5377, 0.4864, 0.8888], ["O", 0.6296, 0.723, 0.7788], ["O", 0.3611, 0.1312, 0.0547], ["Si", 0.6905, 0.3293, 0.109], ["La", 0.3236, 0.9918, 0.1941], ["O", 0.5881, 0.1965, 0.4421], ["O", 0.683, 0.4539, 0.0425], ["O", 0.4235, 0.7986, 0.1625], ["O", 0.925, 0.8232, 0.3837], ["O", 0.3492, 0.3403, 0.1648], ["Si", 0.1509, 0.3573, 0.5935], ["Si", 0.3469, 0.2704, 0.0372], ["O", 0.9365, 0.0945, 0.4269], ["La", 0.832, 0.5853, 0.0986], ["O", 0.8289, 0.6394, 0.8851], ["O", 0.182, 0.0896, 0.851], ["O", 0.9491, 0.5914, 0.4091], ["O", 0.0246, 0.2726, 0.2936], ["O", 0.7711, 0.5175, 0.6653], ["O", 0.6751, 0.0093, 0.655], ["Si", 0.8551, 0.7007, 0.3936], ["Si", 0.112, 0.7989, 0.5886], ["La", 0.838, 0.9468, 0.5586], ["La", 0.0368, 0.2399, 0.876], ["O", 0.3143, 0.9316, 0.4167], ["O", 0.8401, 0.9934, 0.965], ["O", 0.9108, 0.8094, 0.0916], ["Si", 0.6096, 0.282, 0.5543], ["O", 0.8874, 0.1209, 0.1892], ["La", 0.4612, 0.4023, 0.3331], ["Si", 0.9281, 0.2536, 0.1811], ["O", 0.5269, 0.223, 0.6573], ["O", 0.7276, 0.9344, 0.1655], ["O", 0.6809, 0.354, 0.8133], ["O", 0.2221, 0.7916, 0.6793], ["O", 0.2908, 0.3761, 0.5568], ["O", 0.1742, 0.5265, 0.3449], ["O", 0.5117, 0.6452, 0.0218], ["Si", 0.7764, 0.3829, 0.7126], ["La", 0.5999, 0.6232, 0.5809], ["O", 0.2888, 0.6105, 0.1097], ["O", 0.114, 0.932, 0.5355], ["O", 0.917, 0.07, 0.7665], ["La", 0.9657, 0.5773, 0.7385], ["O", 0.0764, 0.4788, 0.5573], ["O", 0.4709, 0.5983, 0.2546], ["O", 0.6968, 0.9628, 0.4155], ["O", 0.0258, 0.5686, 0.091], ["La", 0.9999, 0.952, 0.2478], ["Si", 0.7985, 0.8893, 0.0554], ["O", 0.3976, 0.5668, 0.4925], ["O", 0.5061, 0.7857, 0.4678], ["O", 0.0467, 0.908, 0.8879], ["O", 0.5061, 0.0055, 0.2823], ["O", 0.1725, 0.8328, 0.2311], ["Si", 0.4231, 0.6555, 0.1304], ["O", 0.1595, 0.0948, 0.3786], ["La", 0.3499, 0.1826, 0.7684], ["O", 0.1421, 0.6979, 0.4865], ["Si", 0.2243, 0.0144, 0.4869], ["O", 0.5836, 0.4134, 0.5035], ["O", 0.7038, 0.8108, 0.9756], ["O", 0.3731, 0.6955, 0.8266], ["O", 0.4848, 0.0323, 0.8276], ["O", 0.2182, 0.3085, 0.9826], ["Si", 0.043, 0.1824, 0.407], ["La", 0.6633, 0.137, 0.8165], ["Si", 0.748, 0.7504, 0.8494], ["La", 0.5185, 0.0042, 0.5215], ["O", 0.4405, 0.3129, 0.935], ["La", 0.47, 0.8464, 0.9122], ["O", 0.9978, 0.3023, 0.0689], ["O", 0.7614, 0.7188, 0.4987], ["O", 0.7453, 0.2831, 0.6103], ["O", 0.2681, 0.8938, 0.9647], ["O", 0.1348, 0.6545, 0.8488], ["La", 0.6135, 0.8132, 0.2979], ["O", 0.8356, 0.85, 0.7902], ["Si", 0.1607, 0.9868, 0.9451], ["O", 0.4629, 0.4837, 0.697]]}, "structure_after_r2scan": {"lattice_angstrom": [[11.557, -0.073, -0.415], [-0.073, 11.181, 0.024], [-0.415, 0.024, 11.458]], "sites_fractional": [["O", 0.7714, 0.6698, 0.2669], ["Si", 0.9119, 0.95, 0.8539], ["O", 0.1563, 0.3267, 0.734], ["O", 0.8169, 0.3357, 0.1843], ["Si", 0.3539, 0.4979, 0.6023], ["Si", 0.2531, 0.6818, 0.7637], ["O", 0.2604, 0.5748, 0.6688], ["Si", 0.0779, 0.5734, 0.4459], ["O", 0.9126, 0.378, 0.7743], ["O", 0.6014, 0.3069, 0.2049], ["La", 0.6869, 0.112, 0.2702], ["O", 0.0761, 0.2618, 0.5224], ["O", 0.3032, 0.0881, 0.5834], ["O", 0.1239, 0.0366, 0.0708], ["O", 0.9889, 0.7746, 0.632], ["La", 0.1569, 0.4205, 0.1629], ["La", 0.3135, 0.7209, 0.3652], ["La", 0.1275, 0.7332, 0.0455], ["O", 0.6893, 0.2059, 0.023], ["La", 0.5366, 0.4952, 0.8851], ["O", 0.6329, 0.6994, 0.7798], ["O", 0.3642, 0.134, 0.0464], ["Si", 0.6888, 0.3234, 0.1004], ["La", 0.3265, 0.9962, 0.1895], ["O", 0.5924, 0.2012, 0.44], ["O", 0.6787, 0.455, 0.0437], ["O", 0.4231, 0.8008, 0.1628], ["O", 0.9171, 0.8271, 0.3818], ["O", 0.3533, 0.3368, 0.1701], ["Si", 0.1465, 0.3621, 0.5997], ["Si", 0.3446, 0.2762, 0.0374], ["O", 0.9319, 0.0969, 0.4218], ["La", 0.839, 0.5768, 0.1044], ["O", 0.8367, 0.6292, 0.8945], ["O", 0.1837, 0.0862, 0.8464], ["O", 0.9424, 0.592, 0.4064], ["O", 0.0201, 0.276, 0.2924], ["O", 0.7753, 0.5212, 0.6621], ["O", 0.6775, 0.0014, 0.6526], ["Si", 0.8485, 0.701, 0.3879], ["Si", 0.1116, 0.8065, 0.5854], ["La", 0.8405, 0.9497, 0.5599], ["La", 0.0443, 0.2417, 0.8765], ["O", 0.31, 0.9391, 0.4105], ["O", 0.8334, 0.9862, 0.9629], ["O", 0.91, 0.8122, 0.1025], ["Si", 0.6122, 0.2807, 0.5587], ["O", 0.8913, 0.1104, 0.1818], ["La", 0.4849, 0.3982, 0.3255], ["Si", 0.9283, 0.2472, 0.1736], ["O", 0.5306, 0.2171, 0.6531], ["O", 0.7144, 0.9308, 0.1556], ["O", 0.6844, 0.3624, 0.8132], ["O", 0.22, 0.801, 0.6828], ["O", 0.2808, 0.3752, 0.5618], ["O", 0.16, 0.5287, 0.3503], ["O", 0.499, 0.641, 0.0282], ["Si", 0.7787, 0.3881, 0.7195], ["La", 0.6001, 0.6241, 0.579], ["O", 0.2867, 0.6087, 0.1279], ["O", 0.1172, 0.9385, 0.526], ["O", 0.9103, 0.0662, 0.7729], ["La", 0.963, 0.5889, 0.7379], ["O", 0.0728, 0.4863, 0.5633], ["O", 0.4812, 0.6015, 0.2608], ["O", 0.6982, 0.9645, 0.416], ["O", 0.0308, 0.5636, 0.0931], ["La", 0.0099, 0.9466, 0.2541], ["Si", 0.7944, 0.8855, 0.0585], ["O", 0.3941, 0.5605, 0.4847], ["O", 0.5024, 0.7877, 0.4624], ["O", 0.0428, 0.9054, 0.8965], ["O", 0.5088, 0.0096, 0.2812], ["O", 0.1728, 0.8299, 0.2254], ["Si", 0.4217, 0.6539, 0.1367], ["O", 0.1549, 0.106, 0.3812], ["La", 0.3547, 0.1769, 0.7695], ["O", 0.1374, 0.7053, 0.485], ["Si", 0.2268, 0.0201, 0.483], ["O", 0.5887, 0.4157, 0.5101], ["O", 0.7065, 0.796, 0.975], ["O", 0.378, 0.7029, 0.8282], ["O", 0.4916, 0.031, 0.8313], ["O", 0.2119, 0.3133, 0.992], ["Si", 0.0376, 0.1869, 0.4079], ["La", 0.6729, 0.1345, 0.8126], ["Si", 0.7501, 0.7361, 0.8537], ["La", 0.5202, 0.0053, 0.515], ["O", 0.4266, 0.3282, 0.9366], ["La", 0.4679, 0.8525, 0.9288], ["O", 0.9951, 0.2987, 0.0668], ["O", 0.7558, 0.7163, 0.4861], ["O", 0.7469, 0.2799, 0.6215], ["O", 0.2666, 0.8938, 0.972], ["O", 0.1455, 0.6504, 0.8423], ["La", 0.6102, 0.8093, 0.2983], ["O", 0.836, 0.8357, 0.7933], ["Si", 0.1618, 0.9892, 0.9465], ["O", 0.4652, 0.4827, 0.6913]]}, "run_times": ["r²SCAN and HSE06 on the channel's crystal in our DFT code (8 atoms): 28 s on 16 vCPUs (AMD EPYC).", "melt, quench and vibrations of the glass with PET-MAD, 6 runs (99 atoms): 2,179 to 2,580 s each on 4 vCPUs (AMD EPYC).", "r²SCAN relaxation of the glass in our DFT code, 6 runs (99 atoms): 121 to 336 s each on 16 vCPUs (AMD EPYC, Intel Xeon).", "levels of the glass in our DFT code, once with HSE06 and twice with dielectric-dependent PBE0, 6 runs (99 atoms): 197 to 767 s each on 16 vCPUs (AMD EPYC, Intel Xeon).", "melt and quench of the insulator on the channel with PET-MAD, 10 runs (243 atoms): 645 to 1,238 s each on 16 vCPUs (AMD EPYC, Intel Xeon).", "r²SCAN relaxation of the stack in our DFT code, 10 runs (243 atoms): 267 to 390 s each on 16 vCPUs (AMD EPYC, Intel Xeon)."]}